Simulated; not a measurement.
{"formula": "BiMnIn2S6", "space_group": "P-1", "property": "refractive index and optical absorption", "method": {"name": "r²SCAN by independent particles, moved to HSE06's gap, without excitons, local fields, phonons or spin–orbit coupling", "program": "dft", "known_error": "We have no test on magnets, and in our tests on 54 other crystals with direct gaps over 1.2 eV, it missed the refractive index measured below the gap by 3% on average."}, "notes": ["In a magnet one shift for all transitions is crude, and those within an ion's own shell, which colour many such crystals, are missing. If p, d or f levels of Bi form a band edge, spin–orbit coupling mixes them, which can brighten a weak or forbidden transition, though not one that parity forbids, and can shrink the spread between polarisations.", "HSE06 can hold up moments and open a false gap in a compound that is really a metal, as many with one d electron or a mixed valence are.", "The onsets share the error of HSE06's gap. In our tests on 44 magnetic insulators of 3d metals, HSE06 missed the measured gap, mostly an edge of absorption, by 0.7 eV on average, and was usually too wide.", "The remaining notes are on the crystal's structure and ground state.", "Without spin–orbit coupling, the gap in r²SCAN of a compound of Pb, Bi or Po can be far wider than the real one, as it is in PbTe and Bi₂Te₃.", "r²SCAN can choose the wrong magnetic order, or give one to a crystal that really has none."], "caution": "Some of these results are doubtful; see the notes after them.", "values": {"refractive_index_at_long_wavelengths": 3.06, "electronic_permittivity": 9.39, "refractive_index_at_589_nm": 3.11, "refractive_index_at_589_nm_by_polarisation": {"at 44° from b": 2.83, "at 42° from a": 3.15, "at 48° from a": 3.33}, "birefringence_at_long_wavelengths": 0.286, "birefringence_at_589_nm": 0.502, "abbe_number": null, "onset_of_direct_absorption_at_1_per_μm_eV": 1.01, "onset_above_band_gap_eV": 0.27, "onset_of_direct_absorption_at_10_per_μm_eV": 2.36, "direct_absorption_at_589_nm_per_μm": 7.6, "efficiency_of_an_ideal_solar_cell_0.5_μm_thick_by_direct_absorption_percent": 20.4}, "structure": {"cell": {"a": 6.741, "b": 8.269, "c": 8.802, "alpha": 87.78, "beta": 81.29, "gamma": 83.08}, "sites": [["Bi", "2i", 0.2454, 0.0947, 0.403], ["Mn", "2i", 0.2494, 0.7383, 0.7705], ["In", "2i", 0.2073, 0.5875, 0.2599], ["In", "2i", 0.2909, 0.2312, 0.9151], ["S", "2i", 0.0739, 0.1247, 0.138], ["S", "2i", 0.1347, 0.4699, 0.7799], ["S", "2i", 0.1376, 0.7724, 0.4841], ["S", "2i", 0.3448, 0.0137, 0.7135], ["S", "2i", 0.3679, 0.7333, 0.0347], ["S", "2i", 0.4336, 0.3695, 0.3651]], "relaxed_in": "r²SCAN", "starting_structure": "a calculated one from the Alexandria database"}, "ground_state": {"method": "r²SCAN", "program": "dft", "energy_above_hull_meV_per_atom": 94, "magnetic_order": "antiferromagnetic"}, "notes_on_the_results": {"notes": ["Every transition is moved up by 0.39 eV, which makes the least direct gap 0.93 eV, as in HSE06. The band gap in HSE06 is 0.74 eV, and without phonons nothing is absorbed between the two.", "The transition across r²SCAN's least direct gap is forbidden or nearly so: its Kane energy 2|p|²/m is under 0.01 eV. The first transition at that point whose mean Kane energy is 1 eV or more lies 1.66 eV higher.", "Some polarisation reaches 1 per μm at 0.97 eV, and at 1.06 eV all of them do, a spread of 0.09 eV. The first polarisation lies at 33° from b and the last at 44° from c, 89° apart.", "Up to 8 eV, the mean ε₂, smoothed by 0.1 eV, has peaks of 3.4 at 1.3 eV and 9.9 at 4.1 eV.", "Light of 589 nm lies above the direct gap, so the index there is the real part of a complex one, which we haven't tested and which can change fast with the wavelength. The mean index rises by 0.4512 from 656 to 486 nm, for an Abbe number of 4.7, which doesn't count, since the crystal absorbs at or near those wavelengths.", "Sunlight (AM1.5G) offers 58.4 mA/cm² above the band gap of 0.74 eV, of which a film 500 nm thick on a mirror, with no reflection at its front, absorbs 48.7 by direct transitions. With only the radiative loss of a perfect absorber with that gap, a film's efficiency would be 20.4%.", "The remaining notes are on the crystal's structure and ground state.", "The crystal's relaxation began in space group C2/c with 20 atoms in the primitive cell, and didn't keep that symmetry.", "The ground state's band edges weren't searched for again with spin–orbit coupling, so its gap with that may be too wide."]}, "run_times": {"this_property": ["HSE06 single point with band energies, 2 runs (40 atoms, 6 k-points, bands at 9 k-points, spin-polarised): 92 s to 1.8 min each on 32 vCPUs (AMD EPYC).", "PBEsol+U single point, 2 runs (40 atoms, 4 k-points, spin-polarised): 13 to 14 s each on 4 vCPUs (AMD EPYC).", "PBEsol+U search for the lowest filling of the orbitals (40 atoms, 4 k-points, spin-polarised, light settings): 62 s on 4 vCPUs (AMD EPYC).", "r²SCAN single point with independent-particle optics (40 atoms, 112 k-points, 56-point k-mesh for the optics, 380 bands, k·p interpolation between the k-points, spin-polarised): 5.3 min on 16 vCPUs (AMD EPYC).", "r²SCAN single point with independent-particle optics (40 atoms, 112 k-points, 1 k-point for the optics, 78 empty bands, spin-polarised): 13 min on 16 vCPUs (AMD EPYC).", "Together these used 6.8 vCPU-hours."]}}